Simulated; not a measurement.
{"formula": "MgHgO2", "space_group": "R-3m", "property": "point defect", "of": {"defect": "Cl on O's site"}, "method": {"name": "HSE06 supercell at one k-point, with the atoms held where r²SCAN left them after a search in PBEsol, and corrected for its size", "program": "VASP 6.6.1, with our DFT code for the band gap and the permittivities, and pydefect 0.10.1 for the correction", "known_error": "Twenty donors' levels were 0.13 eV from measured ones on average, but the eight deeper than 0.1 eV were 0.3 off and the worst 1.2."}, "notes": ["Charges from +1 to −1 were calculated, in a supercell of 64 atoms whose images lie 9.5 Å apart. There, at one mean-value k-point, away from Γ, VASP relaxed twelve defect structures with PBEsol, and then, with r²SCAN, the best at each charge that the defect held. A relaxation stops, often at its first step in the second functional, once it is predicted to gain under 4 meV more in the first or 8 meV in the second, and that gain is counted. One that runs out of steps may have up to 50 meV left. The size correction (after Kumagai and Oba) uses a static permittivity of 7.3 to 9.9 by axis.", "Only the nearest neighbours are listed, so longer bonds may be left out.", "The remaining notes are on the crystal's structure and ground state.", "The gap in r²SCAN is typically 20 to 30% too narrow, by our tests.", "With spin–orbit coupling a gap in r²SCAN is usually too narrow, so it needn't be nearer the real one than the gap without."], "caution": "Some of these results are doubtful; see the notes after them.", "values": {"host_band_gap_eV": 3.21, "stable_charges": [1, 0], "further_charges_may_be_stable": true, "transition_levels": [{"charges": "+1/0", "above_valence_band_eV": null, "below_conduction_band_eV": null}]}, "structure": {"cell": {"a": 3.199, "c": 18.042}, "sites": [["Mg", "3a", 0, 0, 0], ["Hg", "3b", 0, 0, 0.5], ["O", "6c", 0, 0, 0.3905]], "relaxed_in": "r²SCAN", "starting_structure": "a calculated one, made by putting other elements into a structure from the Materials Project or the Crystallography Open Database and relaxing it with the learned potential PET-OMat"}, "ground_state": {"method": "r²SCAN", "program": "our DFT code", "energy_above_hull_meV_per_atom": 0, "magnetic_order": "none"}, "notes_on_the_results": {"notes": ["VASP then ran HSE06 on three of the defect's structures and on the perfect cell, with the atoms held. Those are the states that were stable in r²SCAN or might become so, and the hybrid hasn't tested any other charge. The valence-band top is the perfect cell's highest level, moved by r²SCAN's step from its k-point to the true top, and the gap of 3.2 eV is HSE06's by our DFT code. These values leave out spin–orbit coupling, which narrows the ground state's gap by 0.13 eV.", "As the Fermi level rises through the gap, the defect's charge goes from +1 to 0. (+1/0) isn't settled: at a charge of 0, the study in r²SCAN, with self-interaction taken out, traps its electron, and the hybrid binds it less than that study does, and by under 0.6 eV if at all, on a structure from that study. It isn't known whether the defect can turn negative.", "Counting from the valence-band top, the study from r²SCAN's energies, in the same gap, has (+1/0) at 2.52 eV. That study's energy at a charge of 0 isn't plain r²SCAN's, whose self-interaction tends to spread a carrier. The trapped electron's energy is taken from its orbital, as calculated in the same structure without that carrier. Not all of that study's levels are settled.", "At a charge of +1, it has 1 Hg at 2.25 Å and 3 Mg at 2.45 Å, where O had 1 Hg at 1.98 Å and 3 Mg at 2.12 Å.", "With self-interaction taken out, the study in r²SCAN traps an electron 0.69 eV from the conduction-band bottom, at a charge of 0. Methods can differ by half an eV or more on such a carrier, even on one structure.", "These further numbers aren't settled. A state at a charge of 0 isn't counted, since a carrier is bound less than in r²SCAN with its self-interaction taken out. If it is counted, then by HSE06's own states, at +1 and 0, (+1/0) lies 0.35 eV below the conduction-band bottom.", "No starting structure put a second electron into the first one's distortion, so a state with two may lie lower than any here, which would deepen its level or add one.", "HSE06 often makes so wide a gap too narrow, by a few tenths of an eV or, in the widest, by over 2 eV, so levels may lie further from one edge or both than is given, and one just inside the true gap may be missed."]}, "run_times": {"this_property": ["Our DFT code, r²SCAN single point (4 atoms, 196 k-points): 3 s on 4 vCPUs (AMD EPYC 9R45).", "Our DFT code, HSE06 single point with band energies (4 atoms, 196 k-points, bands at 3 k-points): 15 s on 16 vCPUs (Intel Xeon).", "Our DFT code, r²SCAN single point with band energies (4 atoms, 432 k-points, bands at 4 k-points): 4 s on 4 vCPUs (Intel Xeon 6975P-C).", "Our DFT code, r²SCAN DFPT Γ-point phonons, permittivity and Born charges with their ground state (4 atoms, 338 k-points, further k-points of its own for the field's response): 25 s on 4 vCPUs (Intel Xeon 6975P-C).", "pydefect, finite-size charge corrections, 16 runs: 2 to 5 s each on 4 vCPUs (AMD EPYC), summing to 44 s.", "Its runs, timed or not, include those on the perfect crystal, and the semilocal search for the defect's structures."]}}